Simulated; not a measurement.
{"formula": "CaCu2F6", "space_group": "C2/m", "property": "electric field gradients and quadrupole couplings", "method": {"name": "r²SCAN+U (U = 3 eV on Cu)", "program": "dft", "known_error": "In our tests on 74 crystals, none a known magnet or with a U, 83 quadrupole couplings lay typically 10% from the measured ones, but small ones can be far off, and in four salts with nearly degenerate d orbitals Fe's Mössbauer splittings were mostly 1.6 to 3 times too large."}, "notes": ["The gradients are for atoms at rest. Vzz is the tensor's principal value of largest size. A coupling is the size of eQVzz/h, for the isotope's tabulated quadrupole moment Q (Stone, IAEA, INDC(NDS)-0833, 2021). A site's number counts its element's sites in the structure's order.", "The gradients are those of the magnetic state, whose order, uneven filling of the orbitals or slight distortion can give a site a gradient or an asymmetry that the structure's symmetry forbids. Where it makes a site's atoms differ, the largest is given. An NQR line leaves out the hyperfine field of that order, which would split it.", "The remaining notes are on the crystal's structure and ground state.", "In our tests on five chlorides and bromides, the gap in r²SCAN with a U was up to 1.5 eV too narrow. We have tested no fluoride, whose gap may be several eV too narrow.", "r²SCAN+U can choose the wrong magnetic order, or give one to a crystal that really has none."], "caution": "Some of these results are doubtful; see the notes after them.", "values": {"sites": {"Ca": {"Vzz_1e21_V_per_m2": 3.18, "asymmetry": 0.1, "isotope": "43Ca", "quadrupole_coupling_size_MHz": 3.13, "highest_NQR_line_MHz": 0.671}, "Cu": {"Vzz_1e21_V_per_m2": -21.9, "asymmetry": 0.73, "Vzz_axis": "at 88° to its shortest bond (to F)", "isotope": "63Cu", "quadrupole_coupling_size_MHz": 117, "highest_NQR_line_MHz": 63.3}, "F1": {"Vzz_1e21_V_per_m2": 7.27, "asymmetry": 0.92}, "F2": {"Vzz_1e21_V_per_m2": 10.8, "asymmetry": 0.25}, "F3": {"Vzz_1e21_V_per_m2": 7.73, "asymmetry": 0.25}}}, "structure": {"cell": {"a": 10.571, "b": 3.838, "c": 7.166, "beta": 123.88}, "sites": [["Ca", "2a", 0, 0, 0], ["Cu", "4i", 0.1744, 0, 0.6072], ["F", "4i", 0.0037, 0, 0.6883], ["F", "4i", 0.2895, 0, 0.3939], ["F", "4i", 0.3513, 0, 0.9003]], "relaxed_in": "r²SCAN+U (U = 3 eV on Cu)", "starting_structure": "a calculated one from the Alexandria database"}, "ground_state": {"method": "r²SCAN+U", "program": "dft", "energy_above_hull_meV_per_atom": 44, "magnetic_order": "antiferromagnetic"}, "notes_on_the_results": {"notes": ["By Löwdin's projections, Cu's d orbitals hold 9.15 electrons, and dxy + dx²−y² − (dxz + dyz)/2 − dz² is −0.73, with z along the axis of Vzz. These counts move charge from anions to cations, so they compare only between sites with like neighbours, and to about 0.03 electron. A positive imbalance makes Vzz more positive, but uneven p orbitals, which aren't counted, often outweigh it.", "Where the asymmetry is near 1, Vzz's sign and axis say little.", "The remaining notes are on the crystal's structure and ground state.", "The electrons with a U may settle in several states, and this is the lowest that a search found in this cell."]}, "run_times": {"this_property": ["r²SCAN+U single point with electric field gradients (18 atoms, 180 k-points, spin-polarised): 30 s on 16 vCPUs (AMD EPYC).", "r²SCAN+U single point (18 atoms, 180 k-points, spin-polarised): 39 s on 16 vCPUs (AMD EPYC).", "Together these used 18 vCPU-minutes."]}}